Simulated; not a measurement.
{"formula": "ZnGaAlTe4", "space_group": "I-4", "property": "dielectric response", "method": {"name": "r²SCAN perturbation theory for the field, and r²SCAN+rVV10 finite displacements for the vibrations, at 0 K", "program": "dft", "known_error": "In our tests against measurements, in r²SCAN, electronic permittivities of main-group and closed-shell compounds were typically 4% too high (65 crystals), and static ones under 20 were 4% off (85, mostly measured at room temperature)."}, "notes": ["In our tests on crystals that have gaps under 1.5 eV and no Pb or Bi, the electronic permittivity was up to 40% off.", "The indices and the reflectance, at normal incidence, hold well below the gap and above the vibrations, and the polarisability is by Clausius and Mossotti's relation. A single permittivity is a mean over directions, and the single index and the reflectance follow from the mean electronic permittivity. The principal indices are listed lowest first, and the birefringence is their spread.", "Tensors have x along a and y in the plane of a and b, and a Born tensor is that of the atom at its site's listed position, with a row for each direction of the field.", "The listed frequencies are harmonic, at Γ and transverse, with each degenerate set given once. Stability away from Γ wasn't calculated.", "The static permittivity is for a cell that keeps its shape, so it leaves out any part from a piezoelectric strain.", "The values leave out spin–orbit coupling.", "The remaining notes are on the crystal's structure and ground state.", "The gap in r²SCAN+rVV10 is typically 20 to 30% too narrow, by our tests.", "With spin–orbit coupling a gap in r²SCAN+rVV10 is usually too narrow, so it needn't be nearer the real one than the gap without."], "values": {"static_permittivity": 10.6, "electronic_permittivity": 8.15, "ionic_permittivity": 2.41, "refractive_index": 2.85, "principal_refractive_indices": [2.848, 2.848, 2.867], "birefringence": 0.019, "reflectance_below_the_gap": 0.231, "electronic_polarisability_Å3_per_formula_unit": 35.7, "static_permittivity_tensor": [[10.4, 0, 0], [0, 10.4, 0], [0, 0, 10.9]], "electronic_permittivity_tensor": [[8.11, 0, 0], [0, 8.11, 0], [0, 0, 8.22]], "born_charges_e": [{"site": "Zn", "mean": 2.03, "tensor": [[2.12, -0.36, 0], [0.36, 2.12, 0], [0, 0, 1.86]]}, {"site": "Ga", "mean": 2.54, "tensor": [[2.37, -0.05, 0], [0.05, 2.37, 0], [0, 0, 2.88]]}, {"site": "Al", "mean": 2.38, "tensor": [[2.42, 0.66, 0], [-0.66, 2.42, 0], [0, 0, 2.31]]}, {"site": "Te", "mean": -1.74, "tensor": [[-1.83, -0.47, -0.5], [-0.35, -1.63, 0.37], [-0.35, 0.29, -1.76]]}], "infrared_active_frequencies_cm-1": [62, 82, 83, 96, 167, 182, 188, 206, 300, 324], "permittivity_that_each_adds": [0.08, 0.0, 0.0, 0.21, 0.54, 0.39, 0.12, 0.42, 0.47, 0.16], "other_optical_frequencies_cm-1": [105, 134, 146], "highest_polar_longitudinal_frequency_cm-1": 334}, "structure": {"cell": {"a": 5.985, "c": 11.837}, "sites": [["Zn", "2a", 0, 0, 0], ["Ga", "2c", 0, 0.5, 0.25], ["Al", "2b", 0, 0, 0.5], ["Te", "8g", 0.2341, 0.263, 0.6328]], "relaxed_in": "r²SCAN+rVV10", "starting_structure": "a calculated one from the Open Quantum Materials Database"}, "ground_state": {"method": "r²SCAN+rVV10", "program": "dft", "energy_above_hull_meV_per_atom": 1, "magnetic_order": "none"}, "notes_on_the_results": {"notes": ["Of the 2.41 that the ions add to the mean permittivity, 0.54 comes from the vibration at 167 cm⁻¹ (kinetic energy 66% Zn and 34% Te), 0.47 from that at 300 cm⁻¹ (88% Al and 11% Te) and 0.42 from that at 206 cm⁻¹ (70% Ga and 29% Te). The lowest vibration that adds 0.1 or more is at 96 cm⁻¹ (76% Te and 23% Ga), and adds 0.21. The polar vibrations' mean frequency, weighted by what each adds and taken over inverse squares, is 177 cm⁻¹. That leaves out those under 96 cm⁻¹, which together add only 0.09.", "The lowest optical vibration's kinetic energy is 71% Te and 19% Zn, and the highest one's 87% Al and 10% Te."]}, "run_times": {"this_property": ["r²SCAN+rVV10 finite-difference Γ-point phonons with their ground state (7 atoms, 75 k-points): 46 s on 16 vCPUs (Intel Xeon).", "r²SCAN DFPT permittivity and Born charges with their ground state (7 atoms, 75 k-points, 7×7×7 k-mesh for the density and further k-points of its own for the field's response): 31 s on 16 vCPUs (AMD EPYC).", "Together these used 21 vCPU-minutes."]}}